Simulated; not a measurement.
{"formula": "Cs2AgBiCl6", "space_group": "Fm-3m", "property": "relaxed structure and ground state", "method": {"name": "SCAN", "program": "VASP 6.6.1", "in_general": "The crystal is relaxed with density functional theory in VASP, a plane-wave PAW code, using SCAN, a meta-GGA functional, with spin. DFT starts from a learned potential's guess (PET-MAD or PET-OMat) where that lies near the starting structure, and from the starting structure too where the guess goes far. A few collinear magnetic orders are tried wherever a moment survives, and the relaxation keeps the starting symmetry unless such an order lowers it. All this is at 0 K, for perfectly ordered crystals, without zero-point energy, spin–orbit coupling, a Hubbard U or long-range dispersion forces. VASP gives the energies, forces and stresses, and our own optimiser moves the atoms and the cell, with the stress corrected for the finite cutoff.", "caveats": ["Spin–orbit coupling, which is left out, may narrow this gap. In our tests on 266 insulators with bismuth, pooled over methods from PBE and r²SCAN to hybrids and G₀W₀, it took 0.45 eV off the gap in the median, and up to 1.7."]}, "structure": {"cell": {"a": 10.775}, "sites": [["Cs", "8c", 0.25, 0.25, 0.25], ["Ag", "4a", 0, 0, 0], ["Bi", "4b", 0.5, 0.5, 0.5], ["Cl", "24e", 0.2489, 0, 0]], "relaxed_in": "SCAN", "starting_structure": "a measured one from the Crystallography Open Database", "before_relaxation": {"space_group": "Fm-3m", "cell": {"a": 10.793}, "sites": [["Cs", "8c", 0.25, 0.25, 0.25], ["Ag", "4a", 0, 0, 0], ["Bi", "4b", 0.5, 0.5, 0.5], ["Cl", "24e", 0.2522, 0, 0]]}}, "values": {"volume_Å3_per_atom": 31.27, "density_g_per_cm3": 4.22, "formation_energy_eV_per_atom": -1.559, "band_gap_eV": 2.04, "least_direct_gap_eV": 3.05, "magnetic_order": "none"}, "measured": ["Measured at an unlisted temperature: a = 10.793 Å (Gao et al., RSC Advances, 2024; COD 7249637). The relaxed volume is 0.5% smaller. In the measured cell, the relaxed fractional coordinates put every atom within 0.04 Å of its measured place."], "notes_on_the_results": {"notes": ["Relaxed Cs₂AgBiCl₆: space group Fm-3m, 10 atoms in the primitive cell, 31.27 Å³ per atom, 4.22 g/cm³", "Neighbours: Cs has 12 Cl at 3.81 Å [CsCl₁₂ cuboctahedron]. Ag has 6 Cl at 2.68 Å [AgCl₆ octahedron]. Bi has 6 Cl at 2.71 Å [BiCl₆ octahedron]. Cl has 1 Ag at 2.68 Å, 1 Bi at 2.71 Å (Ag–Cl–Bi 180°) and 4 Cs at 3.81 Å.", "Formation energy: −1.559 eV per atom, from bcc Cs (space group Im-3m), fcc Ag (space group Fm-3m), rhombohedral Bi (space group R-3m) and Cl₂ molecules.", "Magnetism: no moments survive from a start with parallel spins.", "Band gap (SCAN): 2.04 eV, indirect, from X to L. The least direct gap is 3.05 eV, at a point near k = (0.78, 0.44, 0.22). Spin–orbit coupling, which is left out, may narrow this gap. In our tests on 266 insulators with bismuth, pooled over methods from PBE and r²SCAN to hybrids and G₀W₀, it took 0.45 eV off the gap in the median, and up to 1.7. Here k is in the reciprocal axes of the conventional cell."]}, "run_times": {"this_calculation": ["VASP, SCAN single point, 2 runs (10 atoms): 97 s (16 k-points, spin-polarised, light settings) and 2.4 min (4×4×4 k-mesh) on 4 vCPUs (Intel Xeon).", "The learned potential PET-OMat, finite-difference Hessian to precondition DFT's relaxation (10 atoms): 9 s on 4 vCPUs (AMD EPYC).", "VASP, SCAN relaxation (10 atoms, 16 k-points, 3 steps): 2.9 min on 16 vCPUs (AMD EPYC).", "VASP, SCAN single point with band energies (10 atoms, 3×3×3 k-mesh, bands at 34 k-points): 7.1 min on 4 vCPUs (Intel Xeon).", "Together these used 92 vCPU-minutes."]}}